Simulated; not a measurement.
{"defect": "a vacancy of O", "place": "7.5 Å from the electrode's outer plane at interface 1, in the amorphous HfO₂", "stack": "amorphous HfO₂ between Ru(0001) electrodes", "series": ["A vacancy of O, in a stack of amorphous HfO₂ between Ru(0001) electrodes, by its depth"], "model": "The clean cell has 204 atoms and an area of 95 Å², with sides of 9.8 and 9.8 Å. It repeats the electrode and the oxide with no vacuum, so it's a shorted capacitor with two interfaces, whose outer planes of metal are 19.0 Å apart. The electrode is 5 atomic planes of hcp Ru(0001). It has r²SCAN's lattice. The oxide has its exact formula, with no further oxygen for the electrode. So thin a glass lies partly in layers along the electrodes. The learned potential PET-MAD melted the oxide and cooled it over 19 ps to its bulk's density, with springs that kept the electrode whole and the layers from mixing. r²SCAN took the lowest of 2 such stacks, tried 14 local disturbances on it (none of the last round lowered it by over 0.06 eV), and relaxed its atoms and period. It is one model, and a real interface has many structures. A barrier comes from a straight line through the oxide's inner potentials, extended towards the metal, though in a glass they can bend. ", "method": "Plane-wave PAW DFT, with waves that fade out about a cutoff of 510 eV and end at 561, a shifted 2×2×1 k-mesh and 0.2 eV of Gaussian smearing, extrapolated to none. The meta-GGA r²SCAN and the screened hybrid HSE06 each relaxed all the atoms, and the meta-GGA LAK is a single point on r²SCAN's structures. Each functional's last run had a search for lower electronic states, and a free spin unless a note says otherwise. A hybrid gives the oxide the widest gap of these, and is the least suited to the metal. The learned potential PET-MAD relaxed 8 starts at this site. r²SCAN relaxed 2 of the resulting forms and the unrelaxed site, and then the lowest with its ions moved as for a higher and a lower charge. HSE06 began from r²SCAN's lowest, from any near rival of another charge, from the unrelaxed site, and with those moves if a level lay near the Fermi level. Before r²SCAN's lowest form was chosen, another learned potential relaxed 64 distortions of the best so far, which gave no new form to try. The lattice is the clean stack's. Every formation energy includes r²SCAN's step to a 4×4×1 mesh, which is +0.00 eV. The oxide's band edges are its bulk's in the same functional, lined up by the potential at its inner atoms. A glass's lie in the tails of its bands. The cell is neutral, so any charge on the defect comes from the electrodes, whose Fermi level sets it. Every value is for this cell's 10.5 × 10¹³ defects per cm², with no correction to a lone defect. Inside the oxide that density favours smaller charges, lowers a positive defect's levels and raises a negative one's. No value has vibrations or temperature.", "known_errors": "Against 10 measured barriers for electrons, in stacks with stoichiometric interfaces, HSE06 was 1.34 eV off on average (42% of their size), mostly too low. That failed our check, as it did no better between like cases than predicting no change. Against 8 measured barriers for electrons, in stacks with oxidised interfaces, HSE06 was 0.80 eV off on average (25% of their size), mostly too low. That failed our check, as it did no better between like cases than predicting no change. A defect's shift of the barrier had the measured sign in 9 of 9 cases in HSE06, as a median over sites, though 7 of those medians were under 0.1 eV. No formation energy or size of a shift was checked. Where this model's barriers differ from a real gate's, a defect inside the oxide can take another charge there, and its energy differs by about its charge times that. In r²SCAN, doubling the cell's area (at one k-point) lowered the formation energies of charged defects inside the oxide by 0.07 to 0.21 eV in HfO₂ (four cases, averaging 3.5% of their mean size) and by 0.4 to 0.5 eV in SiO₂ (three, 23%). It moved two in amorphous Al₂O₃ by −0.1 and +0.7 eV, the second of which had rebuilt the small cell's glass, and two at an interface by up to 0.06 eV. A harder search, from other random starts, agreed within 0.02 eV in 22 of 23 sampled cases, and lowered one O vacancy in a glass by 1.4 eV (23%). Both used only PET-MAD. Further starts from another learned potential lowered 5 of 50 cases by over 0.1 eV, by a median of 0.4 eV (19%) and up to 4.8, and the method says whether this case had those. No search annealed, so a lower form can still be missed, above all in a glass.", "notes": ["In every relaxation with r²SCAN the vacancy hopped or its surroundings rebonded, so those values are of what it became. The place, bonds and peaks given are the first site's, and it may now lie several Å from there.", "In HSE06 and r²SCAN the bonding also changed over 5 Å from the defect (7 bonds), which is particular to this model, and the bands' shifts include that dipole. Atoms there moved by up to 1.5 Å, so in another cell the energy could differ by half an eV or more.", "By a continuum model that is good to about a factor of two, with a charge of +2 its periodic copies raise the formation energy by roughly 0.2 eV, against a lone defect's between the same electrodes.", "With a free spin HSE06 makes a false magnet of this electrode (0.26 μB on its average atom), so its values here have no spin.", "In LAK the spins of far atoms differ from the clean stack's, which adds noise to that energy."], "conventions": "A formation energy exchanges atoms with O₂ molecules. Edges and peaks count from the Fermi level, and the near atoms' places from the defect, with z rising through the oxide from interface 1 to 2. The barrier runs from the Fermi level to the oxide's conduction edge, and HSE06's is for its own relaxed stack. The bands' shift fades towards a far electrode because the two are shorted. A peak is one in the density of Kohn–Sham states on the oxide's atoms near the defect, between −5 and +2.8 eV, and isn't a charge transition level. An orbital of both spins that lay wholly on those atoms would count as two states. The defect's charge state counts from the clean site, and is inferred from the count of electrons, the spin and the electrode's gain of Bader electrons, where those agree. Other charge states are given if they were found within 0.7 eV in r²SCAN, or 0.35 in HSE06. The electrode's gain is a tenth to four fifths of the charge, since the oxide's polarisation offsets part of it, and its outer layer can take part. The energy of moving this site's O atom elsewhere is the vacancy's formation energy plus that of the O in its new place, in a separate cell with r²SCAN's structure, so the two don't interact. A negative scavenging energy means that the electrode's interior would take it. An O that is added at the interface often takes another's site and pushes that one along it or into the oxide, so its energy depends on this model's structure.", "the_site_in_the_clean_stack_in_r²SCAN": [{"atom": "O190", "bonds_angstrom": ["Hf 2.03", "Hf 2.06", "Hf 2.11"], "bader_charge": -1.32}], "inferred_charge_state": {"HSE06": "+2", "LAK": "+2", "r²SCAN": "+2"}, "scavenging_energies_eV": {"between the electrode's inner atoms": {"LAK": 4.47, "r²SCAN": 4.23}}, "electron_barrier_of_the_clean_interface_eV": {"HSE06": 2.27, "LAK": 1.93, "r²SCAN": 1.87}, "agreement_of_the_functionals": {"formation_energy": "the same sign in all, with a spread of 0.64 eV, or 20% of its mean size"}, "relaxed_structure": {"HSE06": {"bonds_angstrom": {"Hf121": {"O189": 2.09, "O161": 2.11, "O112": 2.13, "O128": 2.15, "O88": 2.21, "O170": 2.23, "O81": 2.31, "O99": 2.77}, "Hf193": {"O195": 1.97, "O128": 2.01, "O76": 2.01, "O100": 2.06, "O97": 2.19, "O131": 2.77}, "Hf150": {"O97": 1.94, "O158": 1.98, "O168": 1.99, "O88": 2.09, "O191": 2.35, "O152": 2.77}}, "distances_across_the_vacancy_angstrom": {"Hf193–Hf150": {"now": 3.64, "clean": 3.28}, "Hf121–Hf150": {"now": 3.61, "clean": 3.39}, "Hf121–Hf193": {"now": 3.88, "clean": 3.72}}, "new_bonds_between_host_atoms_angstrom": {"O99–Hf121": 2.77, "O113–Hf160": 2.11, "O116–Hf185": 2.29, "Hf121–O128": 2.15, "Hf138–O143": 2.38, "O161–Hf174": 2.49}, "broken_bonds_angstrom": {"O89–Hf157": 3.01, "Hf94–O116": 3.41, "O97–Hf202": 2.94, "Hf98–O143": 3.58, "O105–Hf160": 2.85, "O113–Hf146": 3.92, "O128–Hf129": 3.7, "O143–Hf182": 3.74, "Hf144–O147": 3.2}, "largest_move_of_a_host_atom_angstrom": {"within 5 Å": 1.15, "beyond": 1.42}, "near_atoms_angstrom": {"O128": [0.43, -0.93, 1.43], "O97": [1.41, -1.02, -1.15], "Hf193": [2.06, -0.03, 0.69], "Hf121": [-1.58, -1.37, 0.8], "O99": [-1.88, 1.3, 0.11], "Hf150": [-0.01, -0.35, -2.29], "O88": [-1.8, -0.91, -1.35], "O158": [0.09, 1.6, -1.96], "O195": [2.13, 1.71, -0.23], "O81": [-0.1, -3.02, 0.14], "O161": [-1.92, 0.02, 2.35], "O131": [0.82, 1.8, 2.36], "O140": [-0.34, 3.18, 0.46], "Hf85": [-1.37, 2.11, 2.06], "Hf144": [-1.34, 2.99, -1.46], "Hf124": [-3.49, 0.66, -1.03], "O112": [-3.6, -0.77, 0.5], "O76": [3.65, -1.06, 0.01], "O152": [2.54, 0.6, -2.78], "O191": [-0.48, -2.59, -2.78], "O189": [-1.57, -2.93, 2.19], "O100": [3.3, 0.65, 2.2], "O170": [-2.81, -3.08, 0.06], "O168": [0.36, -0.57, -4.23]}}, "r²SCAN": {"bonds_angstrom": {"Hf121": {"O189": 2.11, "O161": 2.11, "O112": 2.12, "O128": 2.14, "O88": 2.19, "O170": 2.24, "O81": 2.33, "O99": 2.72}, "Hf193": {"O195": 1.97, "O128": 2.0, "O76": 2.01, "O100": 2.06, "O97": 2.19, "O131": 2.82}, "Hf150": {"O97": 1.95, "O158": 1.98, "O168": 1.99, "O88": 2.09, "O191": 2.34, "O152": 2.76}}, "distances_across_the_vacancy_angstrom": {"Hf193–Hf150": {"now": 3.61, "clean": 3.26}, "Hf121–Hf150": {"now": 3.6, "clean": 3.38}, "Hf121–Hf193": {"now": 3.87, "clean": 3.71}}, "new_bonds_between_host_atoms_angstrom": {"O99–Hf121": 2.72, "O113–Hf160": 2.15, "O116–Hf185": 2.34, "Hf121–O128": 2.14, "Hf138–O143": 2.36, "O161–Hf174": 2.5}, "broken_bonds_angstrom": {"Ru71–O183": 2.77, "O89–Hf157": 2.99, "Hf94–O116": 3.26, "O97–Hf202": 2.84, "Hf98–O143": 3.52, "O113–Hf146": 3.9, "Hf115–O178": 2.88, "O128–Hf129": 3.67, "Hf144–O147": 3.16}, "largest_move_of_a_host_atom_angstrom": {"within 5 Å": 1.15, "beyond": 1.45}}}, "electrons": {"HSE06": {"oxide_edges_nearest_the_defect_in_the_clean_stack_eV": {"valence": -3.15, "conduction": 2.4}, "those_edges_as_the_layer_of_defects_shifts_them_eV": {"valence": -3.38, "conduction": 2.18}, "peaks_that_it_adds_in_that_gap": [{"eV": 2.03, "state": "empty", "states_on_the_near_atoms": 1.3, "mostly_on": ["Hf193", "Hf121", "O128"]}], "bader_electrons_gained_by_the_electrode": 0.75, "bader_charges": {"Hf121": 2.75, "Hf193": 2.72, "Hf150": 2.68}, "their_changes_from_the_clean_stack": {"Hf121": 0.02, "Hf193": -0.02, "Hf150": -0.08}, "shift_of_the_oxide's_bands_eV_by_distance_from_that_interface": {"4 Å": -0.29, "7 Å": -0.21, "11 Å": -0.16, "13 Å": -0.19, "15 Å": -0.07}}, "LAK": {"oxide_edges_nearest_the_defect_in_the_clean_stack_eV": {"valence": -2.54, "conduction": 2.04}, "those_edges_as_the_layer_of_defects_shifts_them_eV": {"valence": -2.78, "conduction": 1.81}, "peaks_that_it_adds_in_that_gap": [{"eV": 1.69, "state": "empty", "states_on_the_near_atoms": 0.9, "mostly_on": ["Hf193", "Hf121", "O128"]}], "bader_electrons_gained_by_the_electrode": 0.82, "bader_charges": {"Hf121": 2.75, "Hf193": 2.72, "Hf150": 2.67}, "their_changes_from_the_clean_stack": {"Hf121": 0.02, "Hf193": -0.02, "Hf150": -0.09}, "spin_on_the_near_atoms_muB": 0.0, "shift_of_the_oxide's_bands_eV_by_distance_from_that_interface": {"4 Å": -0.24, "7 Å": -0.22, "11 Å": -0.16, "13 Å": -0.18, "15 Å": -0.05}}, "r²SCAN": {"oxide_edges_nearest_the_defect_in_the_clean_stack_eV": {"valence": -2.47, "conduction": 1.98}, "those_edges_as_the_layer_of_defects_shifts_them_eV": {"valence": -2.69, "conduction": 1.75}, "peaks_that_it_adds_in_that_gap": [{"eV": 1.61, "state": "empty", "states_on_the_near_atoms": 1.0, "mostly_on": ["Hf193", "Hf121", "O128"]}], "bader_electrons_gained_by_the_electrode": 0.76, "bader_charges": {"Hf121": 2.7, "Hf193": 2.67, "Hf150": 2.62}, "their_changes_from_the_clean_stack": {"Hf121": 0.02, "Hf193": -0.02, "Hf150": -0.08}, "spin_on_the_near_atoms_muB": 0.0, "shift_of_the_oxide's_bands_eV_by_distance_from_that_interface": {"4 Å": -0.23, "7 Å": -0.21, "11 Å": -0.16, "13 Å": -0.18, "15 Å": -0.05}}}, "run_times": ["search of the defect's forms with the learned potential PET-MAD, 3 runs (203 to 205 atoms): 159 to 290 s each on 16 vCPUs (AMD EPYC, Intel Xeon).", "relaxation with r²SCAN, 22 runs (203 to 205 atoms): 102 to 2,191 s each on 16 vCPUs (AMD EPYC, Intel Xeon).", "single point with r²SCAN, 8 runs (203 to 205 atoms): 448 to 1,947 s each on 16 vCPUs (AMD EPYC).", "relaxations with a learned potential, and not DFT, 3 runs (203 to 205 atoms): 6 to 16 s each on one shared H100.", "single point with HSE06, 4 runs (204 to 205 atoms): 61 to 1,235 s each on one H200.", "relaxation with HSE06 (204 atoms): 37 s on one H100.", "relaxation with HSE06, 3 runs (203 to 204 atoms): 36 to 63 s each on one H200.", "single point with HSE06, 2 runs (203 to 205 atoms): 65 to 74 s each on one H100.", "single point with LAK, 4 runs (203 to 205 atoms): 3,560 to 6,884 s each on 16 vCPUs (AMD EPYC).", "survey of an interstitial's places with the learned potential PET-MAD, 2 runs (205 atoms): 71 to 124 s each on 16 vCPUs (AMD EPYC).", "single point with PBEsol, 3 runs (204 to 205 atoms): 479 to 1,078 s each on 16 vCPUs (AMD EPYC, Intel Xeon)."]}